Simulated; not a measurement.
{"series": "Interstitial H, in a stack of orthorhombic Hf₀.₅Zr₀.₅O₂ between TiN(111) electrodes with 5.6 more O per nm², by its depth", "what_changes": "its depth", "about": "These values are gathered from the members' own records, and the series may have further members that aren't given here. A pair of members is compared in the methods that have both. The methods disagree on it if two put it in opposite orders, each by more than any stated margin, and it's otherwise too close to tell if one is within that margin. Signs are counted likewise. A percentage is null where the mean size is within the margin. Agreement between methods doesn't show that they're right.", "quantities": [{"quantity": "the formation energy at the electrode's Fermi level, with atoms from their elements, in eV", "methods_and_checks": ["Plane-wave PAW DFT, with waves that fade out about a cutoff of 510 eV and end at 561, a shifted 2×2×1 k-mesh and 0.2 eV of Gaussian smearing, extrapolated to none. The meta-GGA r²SCAN relaxed all the atoms, and so did the screened hybrid HSE06 for a defect that was put over 3.5 Å into the oxide. The other values, with the meta-GGA LAK's and the GGA PBEsol's, are single points on r²SCAN's structures. Each functional's last run had a search for lower electronic states, and a free spin unless a note says otherwise. A hybrid gives the oxide the widest gap of these, and is the least suited to the metal. Against 10 measured barriers for electrons, in stacks with stoichiometric interfaces, HSE06 was 1.34 eV off on average (42% of their size), mostly too low. That failed our check, as it did no better between like cases than predicting no change. Against 8 measured barriers for electrons, in stacks with oxidised interfaces, HSE06 was 0.80 eV off on average (25% of their size), mostly too low. That failed our check, as it did no better between like cases than predicting no change. A defect's shift of the barrier had the measured sign in 9 of 9 cases in HSE06, as a median over sites, though 7 of those medians were under 0.1 eV. No formation energy or size of a shift was checked. The cell is neutral, so any charge on the defect comes from the electrodes, whose Fermi level sets it. Every value is for this cell's 6.3 × 10¹³ defects per cm², with no correction to a lone defect. Inside the oxide that density favours smaller charges, lowers a positive defect's levels and raises a negative one's. No value has vibrations or temperature. The oxide's first layer at interface 1 is polarised the other way, which makes a head-to-head wall about 5 Å in, with an extra O atom. The Zr atoms at the head-to-head wall can trap electrons, which then count in the charge state of a defect beside them."], "members": [{"member": "2.6 Å inside the electrode from interface 1", "note": "In LAK, r²SCAN and PBEsol the oxide's inner atoms hold a little charge at the Fermi level, in the tails of the electrode's states or in states of their own. The clean oxide has filled states of its own in its gap, 1.1 eV under the Fermi level in r²SCAN. With a free spin HSE06 makes a false magnet of this electrode (0.19 μB on its average atom), so its values here have no spin.", "HSE06": 2.12, "LAK": 2.25, "r²SCAN": 2.14, "PBEsol": 1.92}, {"member": "2.5 Å from the electrode's outer plane at interface 1", "note": "In LAK, r²SCAN and PBEsol the oxide's inner atoms hold a little charge at the Fermi level, in the tails of the electrode's states or in states of their own. The clean oxide has filled states of its own in its gap, 1.1 eV under the Fermi level in r²SCAN. With a free spin HSE06 makes a false magnet of this electrode (0.19 μB on its average atom), so its values here have no spin.", "HSE06": 0.15, "LAK": 0.28, "r²SCAN": 0.23, "PBEsol": 0.17}, {"member": "5.6 Å from the electrode's outer plane at interface 1, in the orthorhombic Hf₀.₅Zr₀.₅O₂", "note": "Its charge state is −1 in HSE06, LAK and r²SCAN. In LAK and r²SCAN the oxide's inner atoms hold a little charge at the Fermi level, in the tails of the electrode's states or in states of their own. The clean oxide has filled states of its own in its gap, 1.1 eV under the Fermi level in r²SCAN. With a free spin HSE06 makes a false magnet of this electrode (0.19 μB on its average atom), so its values here have no spin.", "HSE06": -0.08, "LAK": -0.05, "r²SCAN": -0.06}, {"member": "8.1 Å from the electrode's outer plane at interface 1, in the orthorhombic Hf₀.₅Zr₀.₅O₂", "note": "Its charge state is −1 in HSE06, LAK and r²SCAN. In LAK and r²SCAN the oxide's inner atoms hold a little charge at the Fermi level, in the tails of the electrode's states or in states of their own. The clean oxide has filled states of its own in its gap, 1.1 eV under the Fermi level in r²SCAN. With a free spin HSE06 makes a false magnet of this electrode (0.19 μB on its average atom), so its values here have no spin.", "HSE06": 0.05, "LAK": 0.14, "r²SCAN": 0.09}, {"member": "2.2 Å from the electrode's outer plane at interface 2", "note": "In LAK, r²SCAN and PBEsol the oxide's inner atoms hold a little charge at the Fermi level, in the tails of the electrode's states or in states of their own. The clean oxide has filled states of its own in its gap, 1.1 eV under the Fermi level in r²SCAN. With a free spin HSE06 makes a false magnet of this electrode (0.19 μB on its average atom), so its values here have no spin.", "HSE06": 0.36, "LAK": 0.45, "r²SCAN": 0.42, "PBEsol": 0.37}], "agreement": {"margin": 0.05, "all methods": {"on_each_member's_sign": {"agree": 3, "disagree": 0, "too_close_to_tell": 2}, "on_each_pair's_order": {"agree": 10, "disagree": 0}}, "LAK against HSE06": {"on_each_member's_sign": {"agree": 3, "disagree": 0, "too_close_to_tell": 2}, "on_each_pair's_order": {"agree": 10, "disagree": 0}, "mean_difference": 0.094, "mean_absolute_difference_as_percent_of_the_mean_size": 17.0, "mean_absolute_difference_in_changes_between_members_as_percent_of_their_mean_size": 5.1}, "r²SCAN against HSE06": {"on_each_member's_sign": {"agree": 4, "disagree": 0, "too_close_to_tell": 1}, "on_each_pair's_order": {"agree": 10, "disagree": 0}, "mean_difference": 0.044, "mean_absolute_difference_as_percent_of_the_mean_size": 8.0, "mean_absolute_difference_in_changes_between_members_as_percent_of_their_mean_size": 3.4}, "PBEsol against HSE06": {"on_each_member's_sign": {"agree": 3, "disagree": 0}, "on_each_pair's_order": {"agree": 3, "disagree": 0}, "mean_difference": -0.0567, "mean_absolute_difference_as_percent_of_the_mean_size": 8.7, "mean_absolute_difference_in_changes_between_members_as_percent_of_their_mean_size": 11.2}}}, {"quantity": "the shift of the electron barrier at the nearer interface, in eV", "methods_and_checks": ["Plane-wave PAW DFT, with waves that fade out about a cutoff of 510 eV and end at 561, a shifted 2×2×1 k-mesh and 0.2 eV of Gaussian smearing, extrapolated to none. The meta-GGA r²SCAN relaxed all the atoms, and so did the screened hybrid HSE06 for a defect that was put over 3.5 Å into the oxide. The other values, with the meta-GGA LAK's and the GGA PBEsol's, are single points on r²SCAN's structures. Each functional's last run had a search for lower electronic states, and a free spin unless a note says otherwise. A hybrid gives the oxide the widest gap of these, and is the least suited to the metal. Against 10 measured barriers for electrons, in stacks with stoichiometric interfaces, HSE06 was 1.34 eV off on average (42% of their size), mostly too low. That failed our check, as it did no better between like cases than predicting no change. Against 8 measured barriers for electrons, in stacks with oxidised interfaces, HSE06 was 0.80 eV off on average (25% of their size), mostly too low. That failed our check, as it did no better between like cases than predicting no change. A defect's shift of the barrier had the measured sign in 9 of 9 cases in HSE06, as a median over sites, though 7 of those medians were under 0.1 eV. No formation energy or size of a shift was checked. The cell is neutral, so any charge on the defect comes from the electrodes, whose Fermi level sets it. Every value is for this cell's 6.3 × 10¹³ defects per cm², with no correction to a lone defect. Inside the oxide that density favours smaller charges, lowers a positive defect's levels and raises a negative one's. No value has vibrations or temperature. The oxide's first layer at interface 1 is polarised the other way, which makes a head-to-head wall about 5 Å in, with an extra O atom. The Zr atoms at the head-to-head wall can trap electrons, which then count in the charge state of a defect beside them."], "members": [{"member": "2.6 Å inside the electrode from interface 1", "note": "In LAK, r²SCAN and PBEsol the oxide's inner atoms hold a little charge at the Fermi level, in the tails of the electrode's states or in states of their own. The clean oxide has filled states of its own in its gap, 1.1 eV under the Fermi level in r²SCAN. With a free spin HSE06 makes a false magnet of this electrode (0.19 μB on its average atom), so its values here have no spin.", "HSE06": 0.04, "LAK": 0.03, "r²SCAN": 0.03, "PBEsol": 0.02}, {"member": "2.5 Å from the electrode's outer plane at interface 1", "note": "In LAK, r²SCAN and PBEsol the oxide's inner atoms hold a little charge at the Fermi level, in the tails of the electrode's states or in states of their own. The clean oxide has filled states of its own in its gap, 1.1 eV under the Fermi level in r²SCAN. With a free spin HSE06 makes a false magnet of this electrode (0.19 μB on its average atom), so its values here have no spin.", "HSE06": 0.18, "LAK": 0.14, "r²SCAN": 0.14, "PBEsol": 0.11}, {"member": "2.2 Å from the electrode's outer plane at interface 2", "note": "In LAK, r²SCAN and PBEsol the oxide's inner atoms hold a little charge at the Fermi level, in the tails of the electrode's states or in states of their own. The clean oxide has filled states of its own in its gap, 1.1 eV under the Fermi level in r²SCAN. With a free spin HSE06 makes a false magnet of this electrode (0.19 μB on its average atom), so its values here have no spin.", "HSE06": 0.11, "LAK": 0.1, "r²SCAN": 0.09, "PBEsol": 0.08}], "agreement": {"margin": 0.02, "all methods": {"on_each_member's_sign": {"agree": 2, "disagree": 0, "too_close_to_tell": 1}, "on_each_pair's_order": {"agree": 3, "disagree": 0}}, "LAK against HSE06": {"on_each_member's_sign": {"agree": 3, "disagree": 0}, "on_each_pair's_order": {"agree": 3, "disagree": 0}, "mean_difference": -0.02, "mean_absolute_difference_as_percent_of_the_mean_size": 18.2, "mean_absolute_difference_in_changes_between_members_as_percent_of_their_mean_size": 21.4}, "r²SCAN against HSE06": {"on_each_member's_sign": {"agree": 3, "disagree": 0}, "on_each_pair's_order": {"agree": 3, "disagree": 0}, "mean_difference": -0.0233, "mean_absolute_difference_as_percent_of_the_mean_size": 21.2, "mean_absolute_difference_in_changes_between_members_as_percent_of_their_mean_size": 21.4}, "PBEsol against HSE06": {"on_each_member's_sign": {"agree": 2, "disagree": 0, "too_close_to_tell": 1}, "on_each_pair's_order": {"agree": 3, "disagree": 0}, "mean_difference": -0.04, "mean_absolute_difference_as_percent_of_the_mean_size": 36.4, "mean_absolute_difference_in_changes_between_members_as_percent_of_their_mean_size": 35.7}}}]}